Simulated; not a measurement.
{"material": "amorphous Al₆₀Ti₄₀ oxide", "family": "amorphous high-κ oxides", "design": {"base": "Al", "second": "Ti", "second_percent": 40, "third": null, "third_percent": 0, "fourth": null, "fourth_percent": 0, "nitrogen": 0}, "nominal_atomic_percent": {"Al": 22.22, "O": 62.96, "Ti": 14.81}, "method": "One cell of this glass, which learned potentials quenched from the melt and DFT then relaxed. One cell's values scatter about the glass's. Springs kept the hot anions from pairing. So fast a quench leaves more disorder than a real glass has, and the composition may really crystallise or unmix. VASP then calculated the cells in r²SCAN+rVV10 at one k-point, without spin. A learned potential proposes how the ions follow a strain or a field, and directions in which it slides are pinned. That can leave one cell's modulus a fifth too high. The moduli are Voigt's averages, an upper bound. Neighbours are counted within 1.32 times the cation's usual distance to its three nearest anions, and their means are over the cations. The mean bond length averages each kind of bond's median. The formation energy is from the elements' crystals and molecules, with no correction. The electrons' responses are plain r²SCAN's. The spectrum is of independent electrons on a finer mesh, with the empty bands raised by HSE06's shift. Tauc's line is fitted where α is 30,000 to 200,000 per cm, and no gap is given where it ends well below the cells' lowest transitions. The index is at 633 nm, from ε∞ in a finite field, with that spectrum's dispersion.", "check_against_measurements": {"summary": "Against measurements on dense films and bulk glasses of oxides and oxynitrides, this method's mean error, and its root-mean-square error in a change, were: density 1% low and 5% (45 cases); Young's modulus 18% low and 21% (29 cases); index 1% high and 3% (34 cases); dielectric constant κ 3% low and 37% (76 cases); Tauc gap 13% low and 23% (31 cases, and 1 with no value). Over amorphous materials of all sorts, they were 1% high and 2% for 50 bond lengths, and 1% high and 13% for 53 coordination numbers. No formation energy or thermal conductivity was compared.", "properties": {"density": {"bar": "met", "least_change_taken_as_resolved": "12%"}, "Young's modulus": {"bar": "missed, with an error in a change of 21% (23% among films), against a bar of 11% and 64% for predicting no change", "least_change_taken_as_resolved": "26%"}, "refractive index": {"bar": "missed, with an error in a change of 4.1% among films, against a bar of 3.5% and 19% for predicting no change", "least_change_taken_as_resolved": "7%"}, "dielectric constant κ": {"bar": "missed, with an error in a change of 37% (45% among films), against a bar of 15% and 90% for predicting no change", "least_change_taken_as_resolved": "57%"}, "Tauc gap": {"bar": "missed, with an error in a change of 23%, against a bar of 9% and 39% for predicting no change", "least_change_taken_as_resolved": "26%"}, "mean bond length": {"bar": "missed, with an error in a change of 2.7% among films, against a bar of 2% and 22% for predicting no change", "least_change_taken_as_resolved": "4%"}, "mean coordination number": {"bar": "missed, with an error in a change of 13% (15% among films), against a bar of 10% and 69% for predicting no change", "least_change_taken_as_resolved": "17%"}}}, "atoms_in_the_cell": {"Al": 22, "O": 61, "Ti": 14}, "density_g_per_cm3": 3.58, "youngs_modulus_gpa": 149.225, "mean_coordination": 5.0, "mean_bond_length_angstrom": 1.873, "formation_energy_ev_per_atom": -3.263, "static_dielectric_constant": 14.47, "refractive_index": 2.0, "tauc_gap_ev": 4.172, "bulk_modulus_gpa": 132.284, "shear_modulus_gpa": 56.87, "electronic_dielectric_constant": 3.847, "hse06_gap_between_levels_at_gamma_ev": 4.127, "failures": [], "structure_from_the_learned_potential": {"cubic_cell_side_angstrom": 10.12, "positions_angstrom": {"Al": [[1.614, 8.377, 4.621], [3.671, 1.902, 4.099], [2.372, 7.784, 0.262], [4.869, 9.681, 5.648], [5.074, 2.035, 8.911], [4.113, 3.334, 1.382], [1.399, 3.675, 2.584], [6.192, 4.18, 3.274], [7.781, 0.514, 9.23], [9.172, 6.436, 3.571], [9.251, 5.063, 0.806], [2.142, 5.028, 10.044], [3.457, 0.15, 10.056], [5.929, 1.167, 1.827], [9.109, 7.853, 0.715], [9.702, 9.116, 7.829], [7.685, 3.59, 8.643], [1.803, 5.795, 5.144], [3.466, 6.064, 2.699], [6.3, 6.472, 1.463], [0.836, 1.459, 9.154], [7.79, 9.222, 3.181]], "O": [[7.453, 0.917, 0.886], [6.936, 2.645, 2.52], [1.401, 2.403, 7.782], [3.256, 4.771, 5.769], [3.931, 0.104, 4.246], [4.66, 3.165, 7.402], [1.185, 9.964, 5.556], [7.876, 7.63, 4.058], [3.332, 9.144, 1.455], [4.997, 7.133, 2.418], [3.063, 4.537, 8.639], [6.366, 9.38, 8.833], [3.54, 1.143, 8.497], [9.847, 3.801, 2.023], [3.008, 1.982, 5.852], [8.827, 6.452, 9.515], [2.262, 7.336, 6.027], [0.779, 8.4, 0.579], [4.63, 4.64, 2.464], [7.222, 5.351, 2.415], [1.875, 2.262, 3.598], [9.533, 6.466, 1.85], [2.987, 7.608, 3.631], [7.519, 2.99, 6.008], [1.812, 6.733, 8.825], [8.05, 3.861, 0.219], [9.901, 7.483, 7.29], [8.557, 0.201, 4.398], [0.475, 4.797, 9.771], [4.333, 1.937, 2.416], [1.289, 9.592, 3.249], [4.991, 3.542, 9.991], [9.333, 1.609, 9.735], [2.804, 6.269, 1.031], [5.736, 6.264, 9.884], [8.59, 0.303, 7.341], [8.726, 8.969, 9.33], [6.116, 9.749, 2.787], [9.078, 9.124, 2.002], [2.416, 3.668, 1.115], [7.275, 7.791, 0.881], [4.983, 0.977, 0.288], [7.167, 7.349, 7.115], [1.802, 0.882, 0.424], [9.857, 1.344, 2.423], [5.393, 8.136, 5.035], [6.197, 0.605, 5.963], [6.16, 5.243, 4.957], [3.591, 9.379, 6.791], [6.865, 2.001, 8.584], [1.027, 10.036, 8.19], [6.503, 4.668, 7.824], [0.891, 4.854, 6.42], [9.811, 2.218, 5.403], [4.506, 6.549, 7.61], [8.908, 5.037, 4.656], [0.506, 7.006, 4.398], [2.079, 5.075, 3.465], [8.994, 4.362, 7.721], [5.16, 2.961, 4.551], [3.345, 8.672, 9.228]], "Ti": [[0.007, 5.975, 8.208], [0.654, 9.955, 1.644], [6.697, 7.005, 5.442], [5.817, 3.731, 6.041], [2.747, 3.62, 7.0], [8.523, 2.388, 1.398], [7.888, 1.09, 5.872], [6.988, 7.794, 9.023], [4.315, 8.796, 2.933], [3.128, 7.638, 7.618], [9.38, 3.953, 5.942], [0.463, 1.059, 4.212], [4.976, 5.076, 8.713], [2.355, 0.701, 7.009]]}}, "structure_relaxed_by_dft": {"cubic_cell_side_angstrom": 10.128, "positions_angstrom": {"Al": [[1.616, 8.387, 4.61], [3.681, 1.901, 4.105], [2.377, 7.8, 0.258], [4.875, 9.67, 5.642], [5.077, 2.041, 8.926], [4.115, 3.335, 1.385], [1.402, 3.681, 2.589], [6.184, 4.178, 3.292], [7.788, 0.522, 9.235], [9.175, 6.43, 3.583], [9.253, 5.077, 0.803], [2.148, 5.037, 10.05], [3.465, 0.158, 10.061], [5.942, 1.169, 1.831], [9.115, 7.861, 0.722], [9.705, 9.121, 7.851], [7.68, 3.604, 8.662], [1.786, 5.806, 5.15], [3.459, 6.074, 2.698], [6.304, 6.472, 1.47], [0.839, 1.472, 9.154], [7.801, 9.228, 3.198]], "O": [[7.459, 0.937, 0.879], [6.955, 2.641, 2.543], [1.394, 2.409, 7.776], [3.23, 4.776, 5.782], [3.939, 0.101, 4.243], [4.664, 3.166, 7.415], [1.217, 9.972, 5.546], [7.883, 7.631, 4.07], [3.334, 9.147, 1.442], [4.994, 7.139, 2.412], [3.071, 4.543, 8.649], [6.389, 9.39, 8.845], [3.543, 1.154, 8.503], [9.862, 3.812, 2.012], [3.021, 1.976, 5.862], [8.823, 6.458, 9.524], [2.269, 7.349, 6.022], [0.774, 8.401, 0.58], [4.613, 4.639, 2.481], [7.208, 5.351, 2.433], [1.895, 2.271, 3.6], [9.527, 6.475, 1.858], [2.993, 7.62, 3.63], [7.542, 2.981, 6.004], [1.814, 6.744, 8.822], [8.052, 3.867, 0.227], [9.901, 7.491, 7.3], [8.577, 0.206, 4.403], [0.473, 4.826, 9.774], [4.351, 1.941, 2.42], [1.27, 9.592, 3.236], [5.001, 3.545, 10.005], [9.343, 1.612, 9.741], [2.81, 6.281, 1.023], [5.735, 6.256, 9.904], [8.599, 0.3, 7.347], [8.737, 8.986, 9.351], [6.13, 9.75, 2.787], [9.076, 9.144, 2.0], [2.417, 3.679, 1.115], [7.28, 7.793, 0.882], [4.994, 0.977, 0.289], [7.165, 7.345, 7.126], [1.802, 0.878, 0.413], [9.877, 1.358, 2.424], [5.391, 8.126, 5.03], [6.204, 0.59, 5.951], [6.182, 5.232, 4.979], [3.603, 9.391, 6.793], [6.869, 2.01, 8.584], [1.023, 10.054, 8.192], [6.504, 4.669, 7.828], [0.872, 4.877, 6.44], [9.854, 2.225, 5.4], [4.501, 6.555, 7.618], [8.94, 5.011, 4.645], [0.5, 7.018, 4.401], [2.065, 5.089, 3.468], [8.994, 4.358, 7.738], [5.155, 2.975, 4.561], [3.341, 8.692, 9.22]], "Ti": [[0.006, 5.965, 8.205], [0.638, 9.972, 1.624], [6.702, 7.006, 5.452], [5.835, 3.72, 6.06], [2.755, 3.608, 7.009], [8.536, 2.393, 1.408], [7.894, 1.085, 5.875], [6.998, 7.795, 9.045], [4.324, 8.802, 2.925], [3.116, 7.644, 7.622], [9.392, 3.94, 5.957], [0.479, 1.055, 4.208], [4.973, 5.084, 8.719], [2.365, 0.685, 7.009]]}}, "run_times": ["melt and quench on the learned potential PET-MAD-S 1.6 (with VASP's single points, to correct its pressure), 5 runs (97 to 100 atoms): 3,402 to 8,258 s each on 4 vCPUs (Intel Xeon).", "r²SCAN+rVV10 relaxation in VASP, 6 runs (97 to 100 atoms): 310 to 2,260 s each on 16 vCPUs (AMD EPYC, Intel Xeon).", "r²SCAN response to a field in VASP, 4 runs (97 to 100 atoms): 767 to 1,283 s each on 16 vCPUs (AMD EPYC, Intel Xeon).", "r²SCAN+rVV10 force constants in VASP, 4 runs (97 to 100 atoms): 513 to 763 s each on 16 vCPUs (AMD EPYC, Intel Xeon).", "r²SCAN+rVV10 elastic constants in VASP, 6 runs (97 to 100 atoms): 573 to 1,900 s each on 16 vCPUs (AMD EPYC).", "HSE06 levels in VASP, 4 runs (97 to 100 atoms): 91 to 182 s each on 16 vCPUs (AMD EPYC, Intel Xeon).", "r²SCAN optical spectrum in VASP, 4 runs (97 to 100 atoms): 309 to 646 s each on 16 vCPUs (AMD EPYC, Intel Xeon).", "melt and quench on the learned potential PET-MAD-S 1.6 (97 atoms): 8,110 s on 4 vCPUs (AMD EPYC)."]}